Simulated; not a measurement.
{"formula": "Cs2RbF3", "space_group": "Immm", "property": "band gap", "method": {"name": "HSE06, without phonons or spin–orbit coupling, but for the values that name the coupling", "program": "dft"}, "notes": ["Coordinates of k are in the reciprocal axes of the conventional cell."], "values": {"band_gap_eV": 7.28, "gap_type": "indirect", "valence_top_at": "zone-boundary point k = (0, 0, 1)", "conduction_bottom_at": "Γ", "least_direct_gap_eV": 7.32, "least_direct_gap_at": "Γ", "band_gap_with_spin_orbit_eV": 7.26}, "structure": {"cell": {"a": 4.155, "b": 5.897, "c": 12.522}, "sites": [["Cs", "4i", 0, 0, 0.3328], ["Rb", "2a", 0, 0, 0], ["F", "2d", 0.5, 0, 0.5], ["F", "4j", 0.5, 0, 0.1544]], "relaxed_in": "r²SCAN", "starting_structure": "a calculated one from the Alexandria database"}, "ground_state": {"method": "r²SCAN", "program": "dft", "energy_above_hull_meV_per_atom": 7, "band_gap_eV": 6.13, "magnetic_order": "none"}, "notes_on_the_results": {"notes": ["The gap with spin–orbit coupling is HSE06's, less the 0.02 eV that the coupling takes from the gap in r²SCAN on this structure."], "on_the_method": {"known_error": "In our tests on 19 halides to which it gave over 6 eV, HSE06 was 2 eV narrower than the measured gap on average."}}, "run_times": {"this_property": ["HSE06 single point with band energies (6 atoms, 48 k-points, bands at 5 k-points): 8 s on 16 vCPUs (Intel Xeon).", "r²SCAN+SOC single point with band energies (6 atoms, 64 k-points, with a search for the band edges over many further k-points): 10 s on 16 vCPUs (Intel Xeon).", "Together these used 4.8 vCPU-minutes.", "Of these, the runs added for a study of the band edges with spin–orbit coupling (methods run: r²SCAN+SOC) used 2.7 vCPU-minutes.", "A calculation may also rest on runs that weren't added for it."]}}